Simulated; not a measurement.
{"material": "amorphous Si₉₁Sr₉ oxynitride with 60% N", "nominal_atomic_percent": {"N": 35.7, "O": 23.8, "Si": 36.85, "Sr": 3.64}, "how_its_cells_were_made": "The learned potential PET-MAD-S 1.6 cooled 6 melts of about 101 atoms (starting temperature 3600 to 4300 K) at 80 to 96 K/ps, with its pressure corrected to DFT's, to 45% of their starting temperature, and then to 300 K in a few ps. VASP, in r²SCAN+rVV10 without spin, then relaxed each glass's atoms and volume at 0 K. Springs kept the hot anions from pairing. So fast a quench leaves more disorder than a real glass has, and the composition may really crystallise or unmix.", "cell": "Number 2 of 6. One cell's values scatter about the glass's.", "atoms_in_the_cell": {"N": 36, "O": 24, "Si": 37, "Sr": 4}, "structure": {"method": "A learned potential's quench, last relaxed in r²SCAN+rVV10 by our DFT code.", "cubic_cell_side_angstrom": 10.847, "positions_angstrom": {"N": [[4.03, 0.96, 5.22], [4.4, 4.8, 5.42], [8.69, 5.68, 2.63], [4.37, 7.14, 1.66], [4.1, 4.56, 8.37], [8.66, 3.74, 4.65], [3.42, 9.34, 3.09], [8.52, 1.98, 6.72], [9.49, 6.14, 7.16], [10.63, 3.39, 2.76], [0.09, 10.26, 10.65], [2.63, 6.39, 3.88], [0.32, 2.53, 5.26], [3.54, 0.2, 7.99], [6.61, 1.83, 4.86], [6.51, 4.3, 9.78], [0.46, 7.66, 5.67], [1.8, 0.95, 3.36], [8.12, 10.59, 0.49], [4.62, 2.04, 9.27], [1.68, 7.01, 0.19], [2.63, 3.26, 3.67], [6.48, 3.79, 2.75], [10.48, 3.52, 7.42], [0.64, 9.38, 7.88], [4.96, 7.53, 4.69], [10.39, 1.75, 0.55], [1.76, 4.88, 5.75], [10.57, 5.73, 4.45], [5.79, 3.15, 7.13], [4.61, 1.09, 2.8], [2.02, 10.0, 5.53], [1.86, 1.86, 9.74], [8.55, 3.81, 0.82], [10.31, 0.8, 8.66], [2.71, 2.76, 7.07]], "O": [[4.56, 9.44, 6.38], [6.71, 8.18, 0.09], [8.54, 2.63, 9.29], [6.86, 7.66, 2.73], [5.58, 6.45, 7.31], [5.76, 10.31, 9.74], [0.81, 9.21, 3.15], [4.12, 7.0, 9.75], [6.63, 5.82, 0.95], [8.42, 7.16, 4.93], [7.02, 8.66, 6.42], [10.19, 9.92, 5.16], [6.09, 10.07, 4.33], [9.81, 0.07, 2.59], [2.96, 4.92, 0.13], [0.85, 5.38, 8.94], [3.32, 6.83, 7.04], [0.37, 4.39, 0.41], [9.15, 5.14, 9.48], [5.65, 9.86, 1.5], [3.31, 10.81, 0.68], [9.32, 8.39, 2.88], [6.32, 0.61, 7.48], [9.17, 8.83, 9.24]], "Si": [[7.17, 3.18, 4.05], [5.45, 3.54, 8.84], [9.63, 0.22, 0.92], [4.22, 6.22, 8.3], [9.71, 4.65, 3.57], [0.95, 2.47, 3.66], [6.69, 9.87, 0.22], [2.98, 1.78, 8.52], [10.15, 9.66, 3.56], [8.29, 7.2, 3.34], [1.23, 3.43, 6.48], [10.31, 9.9, 8.94], [5.81, 8.91, 5.48], [6.8, 1.89, 6.6], [3.44, 10.58, 6.31], [2.01, 10.09, 3.79], [3.82, 7.63, 3.33], [8.08, 3.99, 10.03], [9.46, 2.08, 8.14], [2.96, 4.74, 4.5], [5.17, 0.5, 8.65], [4.21, 10.43, 1.93], [5.48, 0.7, 4.27], [9.6, 2.95, 5.83], [0.6, 9.27, 6.22], [0.45, 1.09, 10.1], [9.81, 6.73, 5.67], [10.22, 5.15, 8.22], [1.38, 5.4, 10.51], [4.19, 3.77, 6.81], [3.3, 1.66, 3.83], [1.23, 6.34, 4.95], [4.58, 6.47, 5.96], [3.33, 6.57, 0.37], [10.18, 3.32, 1.09], [6.1, 7.28, 1.34], [7.48, 4.73, 1.79]], "Sr": [[2.47, 9.33, 9.74], [10.05, 7.87, 0.46], [3.58, 2.5, 0.73], [7.59, 7.39, 8.28]]}}, "density": {"method": "The volume that VASP's r²SCAN+rVV10 gave after the learned potential's quench.", "known_error": "It was 4% from the measured density (root mean square) in 45 oxide glasses and dense films.", "g_per_cm3": 2.96}, "thermal_conductivity": {"method": "Calculated by the harmonic theory of Allen and Feldman, in r²SCAN+rVV10 without spin, by our plane-wave PAW DFT code. That relaxed the cell's atoms again at its volume, to 0.003 eV/Å, and found its force constants by perturbation theory, at 500 eV and Γ. They were interpolated to 4×4×4 wavevectors, with the long-ranged forces of the Born charges. A mode's diffusivity sums its couplings to the others by the heat flux, and we gave that sum's delta function a Gaussian's standard deviation of 1.6 meV, which is four spacings of the lower half of the modes. The modes have Bose–Einstein statistics, and the structure is frozen at every temperature. Anharmonicity, the long free paths of sound waves, any electrons' heat and a film's interfaces are left out.", "known_error": "It usually reads low, and it failed its check on films. For about 55 bulk oxide glasses at room temperature, it gave a median 0.8 of the measured value, and 0.65 to 1.1 for eight in ten. About a quarter of those were measured as diffusivities, which we multiplied by our own heat capacities. For 19 oxide and nitride films the median was 0.8 too, but that range was 0.5 to 1.6, and it predicted the changes between one laboratory's films no better than assuming none. In–Zn and In–Ga–Zn oxides read 0.45 to 0.75, and no oxide of Hf or Zr could be checked. Other temperatures are nearly unchecked, and the cold values can be much lower still, as Si₃N₄'s was at 100 K.", "at_300_k_w_per_m_k": 0.969, "along_x_y_and_z_at_300_k_w_per_m_k": [0.986, 0.92, 1.0], "by_temperature_w_per_m_k": {"100 K": 0.389, "150 K": 0.599, "200 K": 0.758, "250 K": 0.878, "300 K": 0.969, "400 K": 1.09, "500 K": 1.17, "600 K": 1.22}}, "dielectric_response": {"method": "Perturbation theory in r²SCAN+rVV10 by our DFT code, on a shifted 2×2×2 mesh, with the ions' part from the harmonic modes at Γ. One soft mode can dominate that part in a cell.", "known_error": "These weren't themselves checked against measurements. In 356 oxide cells both constants were a median 2% above those of a method in VASP, whose static constant erred by about 25% against measured oxides. That one was 1.6 to 1.8 times too high for five of nine films with much La or Zr, and only 0.4 to 0.6 of the four highest measured constants, those of Nb₂O₅, SrTa₂O₆, LaLuO₃ and a bismuth borate.", "electronic_dielectric_constant": 3.28, "static_dielectric_constant": 7.25, "mean_born_charges_e": {"N": -2.24, "O": -1.87, "Si": 3.11, "Sr": 2.58}}, "run_times": ["r²SCAN+rVV10 relaxation, perturbation theory with a field and Allen–Feldman sums in our DFT code (101 atoms): 403 s on 16 vCPUs (AMD EPYC)."]}